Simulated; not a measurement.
{"material": "amorphous SiO₂/largely crystalline HfO₂ with an oxide layer of 50% Dy and 50% Ra", "family": "dipole layers between amorphous silica and largely crystalline hafnia", "design": {"dopant": "Dy", "codopant": "Ra", "share": 50}, "added_cations_1e14_per_cm2": {"Dy": 3.63, "Ra": 3.63}, "method": "Learned potentials made this structure. NEP89 quenched the two films, and PET-MAD relaxed them, and then, with every mass set to 25 u, melted the middle of the stack at 5000 K, held it at 3200 K for 4.5 ps, cooled it to 1400 K in 9 ps and then to 100 K, and relaxed it. r²SCAN in our DFT code at 500 eV (PAW, Γ point, dipole correction) then relaxed it for up to 12 steps, towards 0.12 eV/Å. Atoms tagged 0 stayed where the potentials put them, and those tagged 2 moved as one body. The undoped stacks' and crystalline oxides' values were calculated beforehand in our DFT code, with the same PAW files. A threshold shift is the vacuum step of a blank, which is the same stack with a layer of HfO₂, less this stack's. The learned potential is poor for open 4f shells, so it melted Y in place of Dy, and only the DFT relaxation tells the two apart. There Dy is trivalent, with its 4f electrons held in the core, so their levels are left out of the gap.", "check_against_measurements": "This method missed its check: for six elements, differences between mean shifts were 0.32 V off, where 0.25 was allowed and predicting no change gives 0.44. That supports a large change's direction, and not its size. The other quantities are unchecked. Measured with Dy alone, in other stacks: about −0.25 V from a 1 nm cap, of which an unknown share reached the interface (Van Elshocht et al., Journal of Vacuum Science and Technology B 27, 209, 2009). No measured shift was compared for Ra.", "limits": "There is no silicon channel, gate metal or fixed charge, and the layer was put at the interface by hand. The potentials have no explicit long-range electrostatics. PET-MAD's energies favour large dipoles more than r²SCAN's do, so it probably exaggerates differences between layers. The slab's free faces can set its gap. The melt's height is fixed by an assumed volume for each oxide, which the added thickness mostly repeats.", "note": "This is one small glass. Its step scatters from glass to glass by 0.6 to 1.2 V, depending on the layer, so only the mean of many is a prediction. A state's shares are as our DFT code divides it among the atoms, and another division would give other shares.", "caution": "Some of these results are doubtful; see the notes after them.", "zero_of_the_shifts": "The blank only adds HfO₂ to HfO₂, which should shift nothing, yet its vacuum step lies 0.26 ± 0.05 V from that of the stack with no layer, for an unknown cause. So the zero of these shifts is unsure by about that much, and those from the blank were mostly more negative than the measured ones.", "threshold_shift_of_all_cells_V": {"mean": -0.805, "standard_error": 0.084, "cells": 126, "mean_from_the_stack_with_no_layer": -0.534}, "r2SCAN": {"vacuum_step_hafnia_less_silica_eV": -1.14, "slab_gap_eV": 4.138, "highest_filled_state_shares": {"O": 0.93, "Si": 0.0, "Hf": 0.04, "Ra": 0.02, "Dy": 0.0}, "lowest_empty_state_shares": {"O": 0.4, "Si": 0.0, "Hf": 0.6, "Ra": 0.0, "Dy": 0.0}, "threshold_shift_V": -0.155, "largest_force_left_eV_per_angstrom": 0.065, "dopants": {"Dy": {"effective_coordination_number": 4.73, "oxygen_bond_angstrom": 2.225, "share_of_its_oxygens_on_Si": 0.4, "share_of_its_oxygens_on_Hf": 0.47}, "Ra": {"effective_coordination_number": 5.13, "oxygen_bond_angstrom": 2.748, "share_of_its_oxygens_on_Si": 0.21, "share_of_its_oxygens_on_Hf": 0.74}}, "Si_O_Si_bridges": 45, "oxygens_on_one_Si": 6, "O_O_bonds": 0}, "structure_from_the_learned_potentials": {"cell_angstrom": [10.5, 10.5, 30.0], "elements": "O O Si O O O O Si O O O Si O O O Si O Si Si O O O O O O O Si O Si Si O O O Si O O Si O Si O Si O O O O Si O O Si O Si O O O O Si O O Si O O Si Si O O Si Si O Si Si O O O O Hf O O O O O O O O O Hf Hf O Hf Hf O O Hf O Hf O O O Hf O Hf Hf O O O O O O Hf Hf O O O Hf Hf O O Hf O Hf O O Hf O O O Hf O O O O Hf Hf O Hf O O O Hf O O O O Hf Hf O Ra O O Dy O Dy O O Ra O O Dy Dy Ra O Ra O", "tags": "100010011000011001001011001001101010111110011001111100111000010011110011221211122212221211122112112121212221221112121211222212211112221121112121111111111111111111", "positions_angstrom": [[6.468, 8.984, 10.098], [10.329, 9.98, 5.655], [3.38, 1.358, 6.358], [6.757, 5.049, 8.552], [0.714, 9.433, 10.263], [6.169, 8.656, 5.855], [4.841, 9.188, 8.037], [4.0, 9.032, 12.141], [4.954, 4.925, 12.828], [3.032, 5.545, 5.43], [8.821, 7.913, 5.731], [7.364, 7.682, 6.398], [7.902, 3.769, 6.583], [8.641, 7.326, 10.424], [2.919, 1.946, 10.358], [0.332, 0.782, 6.474], [10.494, 8.426, 7.763], [4.16, 2.066, 9.347], [10.331, 9.633, 8.853], [9.469, 2.91, 8.579], [8.941, 4.732, 10.505], [4.723, 3.605, 9.179], [4.633, 7.574, 12.462], [5.296, 0.905, 9.648], [10.488, 4.592, 6.875], [1.016, 7.548, 5.464], [10.072, 3.768, 9.83], [3.54, 8.05, 6.092], [9.413, 3.357, 7.019], [5.36, 6.251, 11.946], [9.717, 2.974, 13.305], [0.295, 0.471, 8.077], [0.267, 2.659, 10.751], [10.304, 8.426, 6.133], [6.98, 6.305, 11.993], [1.853, 0.997, 6.038], [1.062, 9.701, 11.846], [5.043, 5.93, 10.378], [5.866, 0.808, 13.395], [7.217, 3.692, 13.525], [1.726, 2.266, 11.403], [9.912, 2.078, 6.151], [6.963, 6.157, 6.095], [6.446, 3.78, 11.013], [0.79, 4.742, 9.345], [3.625, 4.202, 6.196], [1.872, 6.428, 7.596], [2.401, 8.97, 12.51], [7.835, 8.399, 9.468], [3.995, 9.353, 10.562], [5.784, 4.614, 9.766], [1.242, 0.822, 12.083], [3.558, 1.579, 7.965], [3.666, 2.724, 5.507], [5.168, 2.229, 12.844], [5.164, 9.773, 9.52], [4.723, 10.146, 13.069], [4.324, 0.111, 5.891], [2.386, 6.914, 6.112], [5.187, 4.408, 6.564], [7.48, 7.823, 7.998], [8.466, 6.023, 11.393], [4.714, 9.126, 6.436], [2.556, 3.998, 7.42], [10.452, 9.342, 12.968], [8.788, 4.235, 13.639], [5.907, 3.62, 12.546], [2.252, 3.325, 12.428], [6.7, 4.818, 6.941], [1.29, 4.928, 7.831], [9.202, 5.621, 12.829], [8.796, 9.696, 9.328], [6.384, 5.787, 24.506], [1.134, 8.541, 22.745], [2.852, 3.804, 18.955], [1.126, 5.813, 22.554], [0.933, 4.816, 18.881], [1.481, 0.45, 15.653], [10.261, 8.706, 16.7], [4.638, 8.543, 22.733], [4.637, 0.568, 22.548], [6.385, 0.537, 24.501], [8.107, 4.409, 19.001], [2.882, 5.788, 24.5], [9.887, 9.661, 23.043], [8.133, 1.824, 24.138], [2.803, 4.728, 20.796], [8.133, 7.073, 24.135], [0.996, 0.716, 20.449], [4.185, 2.256, 19.364], [8.895, 0.806, 15.294], [4.634, 1.826, 24.132], [4.633, 3.291, 22.743], [4.802, 0.587, 20.384], [6.384, 4.67, 20.945], [9.884, 8.226, 24.57], [6.408, 9.875, 20.91], [8.107, 0.439, 20.43], [6.382, 8.228, 24.557], [4.664, 6.21, 20.421], [4.634, 7.078, 24.127], [4.117, 7.166, 18.567], [6.382, 2.978, 24.567], [9.664, 1.82, 20.423], [1.13, 3.288, 22.742], [9.881, 5.784, 24.506], [8.14, 8.538, 22.745], [9.92, 8.546, 19.094], [9.88, 4.408, 23.035], [9.881, 2.976, 24.563], [1.052, 10.044, 18.821], [9.9, 4.664, 20.922], [8.096, 6.014, 20.384], [2.881, 4.409, 23.035], [9.843, 7.208, 20.69], [2.888, 8.227, 24.556], [2.818, 8.691, 19.022], [9.888, 0.535, 24.514], [9.964, 3.399, 19.23], [4.722, 4.777, 18.976], [2.882, 2.977, 24.562], [2.887, 9.66, 23.031], [8.14, 0.562, 22.557], [4.635, 5.813, 22.55], [6.408, 7.126, 20.194], [1.132, 1.824, 24.134], [2.889, 0.536, 24.499], [6.616, 1.775, 20.165], [1.13, 7.436, 18.834], [8.567, 7.137, 18.545], [6.223, 3.465, 19.155], [6.384, 4.409, 23.037], [8.131, 3.284, 22.743], [1.131, 7.075, 24.134], [1.421, 2.302, 19.264], [8.58, 10.115, 18.65], [8.132, 5.812, 22.553], [1.111, 6.152, 20.497], [6.234, 2.736, 17.342], [2.859, 10.226, 20.781], [1.13, 0.566, 22.553], [4.501, 9.976, 18.758], [6.391, 9.66, 23.032], [3.449, 6.521, 16.663], [1.874, 6.591, 15.314], [3.962, 1.07, 16.594], [8.85, 4.445, 15.232], [2.873, 7.37, 20.703], [1.392, 8.811, 15.172], [2.851, 8.59, 16.893], [9.319, 0.787, 13.212], [5.104, 6.749, 15.881], [9.926, 9.824, 20.882], [1.598, 3.902, 14.586], [2.926, 4.462, 17.055], [5.993, 1.021, 14.999], [10.247, 0.474, 16.941], [7.73, 2.533, 15.88], [6.453, 8.293, 17.498], [7.278, 0.568, 12.687], [10.144, 6.045, 16.738], [9.518, 2.57, 17.452]]}, "structure_after_r2SCAN": {"cell_angstrom": [10.5, 10.5, 30.0], "elements": "O O Si O O O O Si O O O Si O O O Si O Si Si O O O O O O O Si O Si Si O O O Si O O Si O Si O Si O O O O Si O O Si O Si O O O O Si O O Si O O Si Si O O Si Si O Si Si O O O O Hf O O O O O O O O O Hf Hf O Hf Hf O O Hf O Hf O O O Hf O Hf Hf O O O O O O Hf Hf O O O Hf Hf O O Hf O Hf O O Hf O O O Hf O O O O Hf Hf O Hf O O O Hf O O O O Hf Hf O Ra O O Dy O Dy O O Ra O O Dy Dy Ra O Ra O", "tags": "100010011000011001001011001001101010111110011001111100111000010011110011221211122212221211122112112121212221221112121211222212211112221121112121111111111111111111", "positions_angstrom": [[6.466, 9.009, 10.09], [10.329, 9.98, 5.655], [3.38, 1.358, 6.358], [6.757, 5.049, 8.552], [0.662, 9.432, 10.275], [6.169, 8.656, 5.855], [4.841, 9.188, 8.037], [3.952, 9.102, 12.124], [4.921, 5.008, 12.766], [3.032, 5.545, 5.43], [8.821, 7.913, 5.731], [7.364, 7.682, 6.398], [7.902, 3.769, 6.583], [8.671, 7.388, 10.376], [2.934, 1.966, 10.362], [0.332, 0.782, 6.474], [10.494, 8.426, 7.763], [4.162, 2.07, 9.349], [10.331, 9.633, 8.853], [9.469, 2.91, 8.579], [8.941, 4.775, 10.463], [4.723, 3.605, 9.179], [4.598, 7.639, 12.4], [5.322, 0.925, 9.616], [10.488, 4.592, 6.875], [1.016, 7.548, 5.464], [10.075, 3.787, 9.825], [3.54, 8.05, 6.092], [9.413, 3.357, 7.019], [5.32, 6.324, 11.869], [9.654, 3.124, 13.117], [0.295, 0.471, 8.077], [0.312, 2.699, 10.724], [10.304, 8.426, 6.133], [6.941, 6.389, 11.865], [1.853, 0.997, 6.038], [1.012, 9.762, 11.852], [4.981, 5.963, 10.311], [5.796, 0.894, 13.407], [7.143, 3.819, 13.51], [1.75, 2.302, 11.423], [9.912, 2.078, 6.151], [6.963, 6.157, 6.095], [6.454, 3.854, 10.989], [0.786, 4.771, 9.337], [3.625, 4.202, 6.196], [1.872, 6.428, 7.596], [2.354, 9.018, 12.466], [7.83, 8.445, 9.445], [3.976, 9.41, 10.538], [5.756, 4.646, 9.746], [1.246, 0.861, 12.049], [3.558, 1.579, 7.965], [3.666, 2.724, 5.507], [5.149, 2.289, 12.744], [5.163, 9.797, 9.513], [4.682, 10.212, 13.044], [4.324, 0.111, 5.891], [2.386, 6.914, 6.112], [5.187, 4.408, 6.564], [7.48, 7.823, 7.998], [8.445, 6.082, 11.32], [4.714, 9.126, 6.436], [2.556, 3.998, 7.42], [10.395, 9.482, 12.993], [8.731, 4.337, 13.556], [5.859, 3.693, 12.498], [2.274, 3.327, 12.472], [6.7, 4.818, 6.941], [1.29, 4.928, 7.831], [9.148, 5.742, 12.772], [8.777, 9.742, 9.26], [6.043, 6.357, 24.389], [0.793, 9.111, 22.628], [2.497, 4.297, 18.848], [0.785, 6.383, 22.437], [0.58, 5.323, 18.751], [1.168, 0.939, 15.536], [9.972, 9.234, 16.683], [4.297, 9.113, 22.617], [4.295, 1.138, 22.432], [6.043, 1.107, 24.384], [7.768, 4.948, 18.877], [2.54, 6.358, 24.383], [9.546, 10.231, 22.926], [7.791, 2.394, 24.021], [2.457, 5.25, 20.686], [7.792, 7.643, 24.019], [0.655, 1.227, 20.347], [3.86, 2.809, 19.274], [8.685, 1.191, 15.254], [4.293, 2.396, 24.015], [4.292, 3.862, 22.626], [4.476, 1.14, 20.263], [6.022, 5.204, 20.813], [9.543, 8.796, 24.453], [6.077, 10.446, 20.807], [7.781, 0.974, 20.296], [6.041, 8.798, 24.44], [4.344, 6.739, 20.304], [4.293, 7.648, 24.01], [3.83, 7.714, 18.496], [6.041, 3.548, 24.45], [9.336, 2.353, 20.366], [0.789, 3.859, 22.626], [9.54, 6.354, 24.389], [7.799, 9.108, 22.628], [9.586, 9.048, 18.932], [9.538, 4.978, 22.919], [9.539, 3.546, 24.446], [0.744, 10.554, 18.733], [9.554, 5.196, 20.814], [7.753, 6.572, 20.24], [2.539, 4.979, 22.919], [9.517, 7.736, 20.563], [2.546, 8.797, 24.44], [2.512, 9.223, 18.917], [9.546, 1.105, 24.398], [9.61, 3.91, 19.149], [4.352, 5.322, 18.829], [2.54, 3.547, 24.446], [2.546, 10.23, 22.915], [7.798, 1.132, 22.441], [4.294, 6.383, 22.433], [6.074, 7.675, 20.134], [0.791, 2.394, 24.018], [2.547, 1.106, 24.382], [6.305, 2.301, 19.951], [0.825, 7.942, 18.711], [8.194, 7.662, 18.446], [5.872, 4.011, 18.984], [6.043, 4.979, 22.92], [7.789, 3.854, 22.626], [0.79, 7.645, 24.017], [1.059, 2.799, 19.136], [8.247, 10.625, 18.541], [7.79, 6.382, 22.437], [0.78, 6.681, 20.361], [5.864, 3.287, 17.177], [2.53, 10.773, 20.694], [0.788, 1.136, 22.437], [4.163, 10.54, 18.661], [6.049, 10.231, 22.915], [3.15, 6.953, 16.654], [1.57, 7.066, 15.347], [3.646, 1.613, 16.452], [8.85, 4.576, 15.132], [2.54, 7.904, 20.603], [1.114, 9.244, 15.203], [2.612, 9.105, 16.817], [9.266, 0.964, 13.258], [4.772, 7.157, 15.815], [9.594, 10.355, 20.769], [1.43, 4.462, 14.409], [2.603, 4.839, 16.926], [5.817, 1.194, 15.0], [10.026, 1.006, 16.903], [7.447, 2.863, 15.824], [6.071, 8.916, 17.373], [7.229, 0.625, 12.752], [9.692, 6.509, 16.61], [9.062, 2.973, 17.466]]}, "notes_on_the_results": {"known_limit": "Where our DFT code holds a lanthanide's 4f shell in the core, it uses pslibrary's PAW files with an added f projector. That projector was set by agreement with VASP, so a repeat in VASP isn't wholly independent. "}, "run_times": ["melt and quench of 2 cells with the learned potential PET-MAD, 64 runs (162 atoms): 3,016 to 5,166 s each on 4 vCPUs (AMD EPYC, Intel Xeon).", "r²SCAN relaxation in our DFT code, 126 runs (162 atoms): 286 to 3,027 s each on 16 vCPUs (AMD EPYC, Intel Xeon).", "HSE06 single point in our DFT code, 4 runs (162 atoms): 567 to 840 s each on 16 vCPUs (AMD EPYC)."]}